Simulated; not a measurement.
{"material": "amorphous SiO₂/largely crystalline HfO₂ with an oxide layer of 75% Sc and 25% Nb", "family": "dipole layers between amorphous silica and largely crystalline hafnia", "design": {"dopant": "Sc", "codopant": "Nb", "share": 25}, "added_cations_1e14_per_cm2": {"Nb": 1.81, "Sc": 5.44}, "method": "Learned potentials made this structure. NEP89 quenched the two films, and PET-MAD relaxed them, and then, with every mass set to 25 u, melted the middle of the stack at 5000 K, held it at 3200 K for 4.5 ps, cooled it to 1400 K in 9 ps and then to 100 K, and relaxed it. r²SCAN at 500 eV (PAW, Γ point, dipole correction) then relaxed it for up to 12 steps, towards 0.12 eV/Å. Atoms tagged 0 stayed where the potentials put them, and those tagged 2 moved as one body. The undoped stacks' and crystalline oxides' values were calculated beforehand in the DFT code, with the same PAW files. A threshold shift is the vacuum step of a blank, which is the same stack with a layer of HfO₂, less this stack's.", "check_against_measurements": "This method missed its check: for six elements, differences between mean shifts were 0.32 V off, where 0.25 was allowed and predicting no change gives 0.44. That supports a large change's direction, and not its size. The other quantities are unchecked. No measured shift was compared for Nb. Measured with Sc alone, in other stacks: −0.05 V for a whole film of its oxide, with fixed charge taken out (Adachi et al., ECS Transactions 11(4), 157, 2007).", "limits": "There is no silicon channel, gate metal or fixed charge, and the layer was put at the interface by hand. The potentials have no explicit long-range electrostatics. PET-MAD's energies favour large dipoles more than r²SCAN's do, so it probably exaggerates differences between layers. The slab's free faces can set its gap. The melt's height is fixed by an assumed volume for each oxide, which the added thickness mostly repeats.", "note": "This is one small glass. Its step scatters from glass to glass by 0.6 to 1.2 V, depending on the layer, so only the mean of many is a prediction. A state's shares are as the DFT code divides it among the atoms, and another division would give other shares.", "zero_of_the_shifts": "The blank only adds HfO₂ to HfO₂, which should shift nothing, yet its vacuum step lies 0.26 ± 0.05 V from that of the stack with no layer, for an unknown cause. So the zero of these shifts is unsure by about that much, and those from the blank were mostly more negative than the measured ones. This layer's mean shift is negative from the blank and positive from the stack with no layer, so the calculation doesn't show which way it moves a threshold.", "threshold_shift_of_all_cells_V": {"mean": -0.209, "standard_error": 0.058, "cells": 128, "mean_from_the_stack_with_no_layer": 0.055}, "r2SCAN": {"vacuum_step_hafnia_less_silica_eV": -1.828, "slab_gap_eV": 2.952, "highest_filled_state_shares": {"O": 0.93, "Si": 0.0, "Hf": 0.04, "Sc": 0.03, "Nb": 0.0}, "lowest_empty_state_shares": {"O": 0.29, "Si": 0.02, "Hf": 0.02, "Sc": 0.03, "Nb": 0.65}, "threshold_shift_V": 0.462, "largest_force_left_eV_per_angstrom": 0.089, "dopants": {"Nb": {"effective_coordination_number": 4.61, "oxygen_bond_angstrom": 1.926, "share_of_its_oxygens_on_Si": 0.55, "share_of_its_oxygens_on_Hf": 0.27}, "Sc": {"effective_coordination_number": 4.32, "oxygen_bond_angstrom": 2.044, "share_of_its_oxygens_on_Si": 0.54, "share_of_its_oxygens_on_Hf": 0.42}}, "Si_O_Si_bridges": 40, "oxygens_on_one_Si": 16, "O_O_bonds": 0}, "structure_from_the_learned_potentials": {"cell_angstrom": [10.5, 10.5, 29.0], "elements": "O O O O O Si Si O Si Si Si Si O O O O O O Si O O O Si O Si Si O Si Si O O O O O O Si O O O O Si O O O O Si Si Si O O O Si Si Si O O O O O O O Si O O O Si O O Si Si O O Hf O O O Hf Hf O O O O Hf O O Hf O O Hf O Hf O O O Hf O O O O O Hf Hf O O O O O O O Hf O O O O O O O Hf Hf Hf Hf O O O O O Hf O O Hf Hf O O Hf Hf O O Hf Hf O Hf Hf O O O Sc Nb Sc O O O O Nb O O Sc O Sc O O O Sc O Sc O O", "tags": "0001110111010010110000111011001110100011000101001010110000100111100011111221121121211121112222111222211222222112111211222111222222121121121112211111111111111111111111", "positions_angstrom": [[0.65, 7.372, 8.647], [7.923, 1.244, 8.876], [8.606, 9.774, 5.863], [4.496, 7.726, 10.893], [4.316, 1.72, 12.32], [8.048, 6.617, 9.976], [7.054, 9.508, 6.306], [6.87, 6.585, 11.041], [8.344, 2.741, 9.137], [5.332, 6.475, 11.454], [3.577, 5.791, 7.238], [9.003, 3.119, 15.746], [9.646, 9.429, 8.171], [1.666, 3.479, 5.311], [8.926, 7.942, 10.123], [0.365, 2.667, 7.409], [1.425, 1.194, 11.501], [3.166, 0.871, 14.819], [6.63, 6.561, 7.041], [2.725, 1.775, 6.932], [2.504, 6.864, 6.639], [7.392, 6.573, 8.486], [4.149, 1.964, 13.983], [0.477, 9.388, 10.481], [10.393, 3.733, 13.496], [6.426, 0.661, 8.613], [5.566, 0.601, 9.999], [8.933, 3.948, 10.95], [10.016, 9.482, 6.602], [9.395, 3.806, 5.538], [9.772, 2.995, 9.908], [9.107, 5.486, 10.539], [7.219, 6.375, 15.237], [0.58, 0.2, 6.42], [6.883, 1.06, 12.208], [1.262, 1.297, 7.422], [8.175, 3.65, 7.851], [7.003, 2.709, 5.612], [7.476, 3.434, 10.389], [2.559, 3.652, 10.448], [0.353, 3.848, 6.262], [1.536, 0.612, 8.851], [5.041, 6.431, 7.33], [3.346, 3.339, 13.951], [3.737, 4.37, 6.492], [6.146, 5.631, 14.192], [5.783, 1.675, 5.921], [3.136, 2.977, 5.927], [9.158, 3.394, 12.47], [4.432, 2.27, 5.194], [3.013, 9.827, 10.558], [7.929, 3.869, 6.265], [3.034, 5.16, 10.254], [1.584, 0.081, 10.378], [6.676, 9.743, 7.878], [6.801, 7.912, 6.136], [5.627, 1.62, 7.556], [6.175, 0.134, 5.479], [4.616, 1.157, 17.868], [0.434, 5.36, 6.879], [0.163, 8.031, 6.186], [10.222, 8.516, 9.369], [2.178, 6.19, 11.193], [5.362, 6.519, 13.09], [4.914, 9.78, 12.317], [0.928, 6.899, 7.092], [2.892, 5.455, 8.669], [7.207, 5.324, 6.154], [5.46, 0.648, 11.628], [3.702, 8.892, 11.67], [4.596, 5.201, 10.799], [0.693, 2.392, 14.014], [10.326, 2.42, 18.551], [1.585, 0.161, 21.793], [10.329, 8.266, 23.803], [6.75, 6.586, 20.27], [6.91, 8.125, 17.434], [3.332, 1.578, 22.277], [2.482, 2.986, 16.501], [10.355, 1.241, 20.177], [6.833, 0.208, 23.748], [10.352, 2.709, 16.52], [10.33, 6.826, 22.28], [4.574, 4.067, 17.573], [2.642, 8.315, 12.761], [8.339, 5.439, 19.611], [5.08, 7.941, 21.99], [8.544, 1.796, 14.907], [1.592, 10.28, 19.588], [3.368, 9.37, 19.68], [5.081, 9.414, 23.378], [8.592, 5.413, 21.794], [3.331, 0.209, 23.749], [8.578, 7.939, 21.992], [3.25, 2.686, 18.45], [3.398, 6.749, 20.109], [1.374, 3.667, 18.818], [6.827, 8.267, 23.806], [5.081, 2.692, 21.986], [6.833, 5.457, 23.749], [5.081, 4.164, 23.377], [1.839, 5.454, 19.526], [1.616, 1.14, 18.027], [10.334, 5.458, 23.753], [3.331, 5.459, 23.751], [3.332, 8.269, 23.804], [8.592, 0.161, 21.794], [1.584, 5.411, 21.794], [10.333, 0.207, 23.751], [10.202, 7.84, 18.146], [1.554, 8.642, 18.1], [8.582, 2.69, 21.991], [6.633, 4.374, 19.036], [3.492, 4.162, 19.916], [4.069, 8.898, 16.465], [1.581, 7.939, 21.993], [0.069, 6.367, 16.876], [3.558, 7.986, 18.111], [3.33, 6.829, 22.278], [6.829, 6.828, 22.28], [1.582, 9.414, 23.379], [6.772, 4.322, 13.514], [6.868, 0.913, 20.096], [10.357, 6.401, 19.761], [5.086, 0.165, 21.793], [10.333, 3.017, 23.801], [8.582, 9.413, 23.379], [6.83, 3.018, 23.802], [1.584, 2.69, 21.989], [1.584, 4.163, 23.378], [8.664, 10.412, 19.726], [3.334, 3.017, 23.803], [5.103, 5.157, 15.365], [5.052, 5.442, 19.685], [6.83, 1.58, 22.278], [7.986, 6.277, 17.763], [9.011, 0.8, 17.926], [8.585, 4.163, 23.378], [5.009, 0.173, 19.641], [5.606, 9.068, 18.637], [6.369, 4.947, 17.031], [10.333, 1.576, 22.277], [5.082, 5.414, 21.792], [3.315, 1.403, 20.128], [9.572, 4.359, 14.773], [3.218, 4.831, 15.986], [1.465, 1.567, 15.597], [9.406, 6.645, 15.395], [5.363, 6.654, 17.882], [5.562, 1.708, 14.711], [0.371, 0.147, 15.742], [6.847, 9.833, 16.244], [1.667, 6.647, 13.031], [8.236, 8.673, 18.818], [10.386, 9.245, 19.848], [4.966, 0.089, 16.173], [10.477, 7.026, 13.701], [7.168, 2.414, 13.522], [2.503, 6.035, 14.512], [2.67, 6.064, 17.75], [9.068, 8.454, 16.401], [8.81, 10.469, 16.118], [7.758, 3.63, 16.553], [2.292, 2.822, 12.098], [0.995, 4.561, 12.733], [9.165, 3.708, 19.337]]}, "structure_after_r2SCAN": {"cell_angstrom": [10.5, 10.5, 29.0], "elements": "O O O O O Si Si O Si Si Si Si O O O O O O Si O O O Si O Si Si O Si Si O O O O O O Si O O O O Si O O O O Si Si Si O O O Si Si Si O O O O O O O Si O O O Si O O Si Si O O Hf O O O Hf Hf O O O O Hf O O Hf O O Hf O Hf O O O Hf O O O O O Hf Hf O O O O O O O Hf O O O O O O O Hf Hf Hf Hf O O O O O Hf O O Hf Hf O O Hf Hf O O Hf Hf O Hf Hf O O O Sc Nb Sc O O O O Nb O O Sc O Sc O O O Sc O Sc O O", "tags": "0001110111010010110000111011001110100011000101001010110000100111100011111221121121211121112222111222211222222112111211222111222222121121121112211111111111111111111111", "positions_angstrom": [[0.65, 7.372, 8.647], [7.923, 1.244, 8.876], [8.606, 9.774, 5.863], [4.497, 7.72, 10.857], [4.389, 1.69, 12.292], [8.061, 6.621, 9.971], [7.054, 9.508, 6.306], [6.891, 6.644, 11.043], [8.354, 2.739, 9.134], [5.352, 6.477, 11.408], [3.577, 5.791, 7.238], [9.098, 3.102, 15.688], [9.646, 9.429, 8.171], [1.666, 3.479, 5.311], [8.946, 7.936, 10.12], [0.365, 2.667, 7.409], [1.426, 1.189, 11.508], [3.295, 0.916, 14.806], [6.63, 6.561, 7.041], [2.725, 1.775, 6.932], [2.504, 6.864, 6.639], [7.392, 6.573, 8.486], [4.26, 2.002, 13.942], [0.488, 9.388, 10.479], [10.5, 3.688, 13.474], [6.426, 0.661, 8.613], [5.568, 0.571, 9.989], [8.979, 3.933, 10.942], [10.016, 9.482, 6.602], [9.395, 3.806, 5.538], [9.798, 3.004, 9.871], [9.102, 5.48, 10.558], [7.292, 6.315, 15.13], [0.58, 0.2, 6.42], [6.944, 0.97, 12.167], [1.262, 1.297, 7.422], [8.175, 3.65, 7.851], [7.003, 2.709, 5.612], [7.512, 3.4, 10.422], [2.672, 3.592, 10.418], [0.353, 3.848, 6.262], [1.536, 0.612, 8.851], [5.041, 6.431, 7.33], [3.463, 3.372, 13.871], [3.737, 4.37, 6.492], [6.214, 5.573, 14.09], [5.783, 1.675, 5.921], [3.136, 2.977, 5.927], [9.264, 3.341, 12.442], [4.432, 2.27, 5.194], [3.02, 9.832, 10.558], [7.929, 3.869, 6.265], [3.104, 5.112, 10.227], [1.59, 0.083, 10.376], [6.676, 9.743, 7.878], [6.801, 7.912, 6.136], [5.627, 1.62, 7.556], [6.175, 0.134, 5.479], [4.762, 1.208, 17.776], [0.434, 5.36, 6.879], [0.163, 8.031, 6.186], [10.231, 8.521, 9.364], [2.266, 6.13, 11.187], [5.363, 6.467, 13.044], [4.934, 9.74, 12.31], [0.928, 6.899, 7.092], [2.892, 5.455, 8.669], [7.207, 5.324, 6.154], [5.499, 0.595, 11.614], [3.711, 8.879, 11.649], [4.68, 5.193, 10.707], [0.823, 2.388, 14.031], [10.437, 2.474, 18.478], [1.732, 0.185, 21.684], [10.477, 8.29, 23.694], [6.879, 6.622, 20.154], [7.05, 8.153, 17.363], [3.48, 1.601, 22.168], [2.614, 3.053, 16.439], [10.509, 1.264, 20.068], [6.981, 0.232, 23.639], [10.457, 2.71, 16.457], [10.478, 6.85, 22.171], [4.71, 4.142, 17.573], [2.659, 8.297, 12.74], [8.475, 5.498, 19.503], [5.228, 7.964, 21.881], [8.637, 1.792, 14.836], [1.738, 10.318, 19.47], [3.512, 9.411, 19.575], [5.229, 9.438, 23.269], [8.74, 5.436, 21.685], [3.479, 0.232, 23.641], [8.726, 7.962, 21.883], [3.396, 2.743, 18.364], [3.545, 6.776, 20.01], [1.502, 3.685, 18.752], [6.975, 8.29, 23.697], [5.229, 2.716, 21.877], [6.98, 5.481, 23.64], [5.229, 4.187, 23.268], [1.967, 5.475, 19.45], [1.735, 1.17, 17.856], [10.482, 5.481, 23.644], [3.479, 5.482, 23.642], [3.48, 8.292, 23.695], [8.74, 0.184, 21.685], [1.731, 5.434, 21.685], [10.481, 0.23, 23.642], [10.368, 7.886, 18.026], [1.708, 8.705, 17.982], [8.729, 2.713, 21.882], [6.792, 4.423, 18.939], [3.608, 4.184, 19.863], [4.21, 8.942, 16.391], [1.728, 7.963, 21.884], [0.202, 6.386, 16.796], [3.701, 8.021, 18.027], [3.478, 6.852, 22.17], [6.977, 6.852, 22.171], [1.729, 9.437, 23.27], [6.859, 4.3, 13.371], [7.018, 0.935, 19.996], [10.503, 6.446, 19.659], [5.234, 0.189, 21.684], [10.481, 3.04, 23.692], [8.73, 9.436, 23.27], [6.977, 3.042, 23.694], [1.732, 2.713, 21.881], [1.732, 4.186, 23.27], [8.809, 10.422, 19.624], [3.481, 3.041, 23.694], [5.216, 5.057, 15.282], [5.179, 5.446, 19.565], [6.978, 1.603, 22.169], [8.122, 6.291, 17.622], [9.136, 0.816, 17.837], [8.732, 4.186, 23.269], [5.157, 0.214, 19.535], [5.764, 9.102, 18.571], [6.511, 4.972, 16.926], [10.48, 1.6, 22.168], [5.23, 5.437, 21.683], [3.431, 1.426, 20.016], [9.654, 4.343, 14.722], [3.32, 4.875, 15.931], [1.592, 1.537, 15.634], [9.48, 6.618, 15.341], [5.498, 6.69, 17.761], [5.689, 1.753, 14.64], [0.482, 0.124, 15.674], [6.974, 9.846, 16.171], [1.721, 6.616, 12.995], [8.394, 8.673, 18.743], [10.547, 9.278, 19.744], [5.111, 0.128, 16.084], [10.517, 6.968, 13.628], [7.295, 2.388, 13.393], [2.562, 6.031, 14.48], [2.796, 6.1, 17.685], [9.174, 8.455, 16.319], [8.924, 10.478, 16.025], [7.88, 3.603, 16.531], [2.367, 2.79, 12.075], [1.075, 4.526, 12.69], [9.301, 3.757, 19.275]]}, "run_times": ["melt and quench of 2 cells with the learned potential PET-MAD, 64 runs (166 atoms): 2,977 to 4,756 s each on 4 vCPUs (AMD EPYC, Intel Xeon).", "r²SCAN relaxation, 128 runs (166 atoms): 106 to 1,069 s each on 16 vCPUs (AMD EPYC, Intel Xeon).", "HSE06 single point, 4 runs (166 atoms): 467 to 502 s each on 16 vCPUs (AMD EPYC)."]}